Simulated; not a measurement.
{"step": "CH3CH(CH3)OH* → CH3CH(CH2)OH* + H*", "covered_by": "dmpd*, 2 in the cell, or 1.3 a nm²", "abbreviations": {"dmpd": "2,4-dimethylpentadienyl, C7H11"}, "face": "Ru(0001)", "about": "Part of a network of reactions for the thermal atomic layer deposition of Ru on itself. The slab was cut from the crystal at rev-vdW-DF2's lattice (a = 2.711, c = 4.276 Å), and is 6.4 Å thick, with its lowest 50% of atoms held. In rev-vdW-DF2's tests of this slab with Cl, CO and an adatom, a finer k-mesh than the energies' moved an energy of adsorption by up to 0.01 eV (0.5%), a wider cell (where the site was the same) by 0.01 eV (0.6%), and more held layers by 0.07 eV (3.3%), where the percentages are of those energies' mean size.", "method": "Plane-wave PAW DFT in our DFT code. rev-vdW-DF2 made the structures and vibrations, from starts that learned potentials proposed, and r²SCAN+rVV10, optB88-vdW and RPBE are single points on those structures. optB88-vdW is close kin to rev-vdW-DF2, so their agreement shows little. RPBE has no dispersion, so it binds large fragments too weakly, to the slab and to each other. A star marks what is adsorbed. Energies are electronic, with no zero-point energy unless they say so. PET-MAD ran with D3 dispersion. The slab is Ru100, with its lowest 50 atoms held, in a cell of 1.59 nm² by 25 Å, with a dipole correction. Its k-mesh is 2×2 shifted for structures and 3×3 shifted for energies, which are extrapolated from a Gaussian smearing of 0.2 eV. Each energy had a search for lower electronic states. rev-vdW-DF2's also tested for a magnet, and the other methods have spin only where it found one. In a bond or a structure the slab's atoms are marked (s) and the layer's (l), and z is from the slab's highest atom under the layer alone. Atoms count as bonded within 1.22 times the sum of their covalent radii plus 0.1 Å, and hollows of different stacking aren't told apart. Wavenumbers are with the slab held still, so by the reduced mass the stretch of a bond to one of its atoms is too low, by up to about half where that atom is much the lighter. The layer is held still too, so the stretch of a heavy atom's bond to one of its light atoms can be several times too low. The layer's copies are spectators, and whatever the equation names is added to them. Every structure has that same count, which stay whole on the slab but are arranged anew, and its energy is taken against the layer alone, as its own search arranged it, which needn't be the lowest way. What is added can squeeze the spectators into the rest of a small cell, which can cost more than on a wide face at this coverage. Only a metal atom that is added, bare or in a complex, may bond to spectators, and not if one of its ligands is their like. Any other bond to one counts as another species, and so as another step. Whether such a layer would form, or last at a process's temperature, isn't tested here. Each reactant and product is at its lowest found, in a cell of its own with the whole layer.", "the_layer_alone_in_rev-vdW-DF2": {"copies_by_their_bonds": {"C to 1 Ru (×3); C to 3 Ru (×2); H to 1 Ru": 2}}, "search": "The learned potential PET-MAD began 18 scans and 40 guesses with the bonds half made, tried tops in 64 further arrangements of the spectators, and refined the lowest. DFT tried 3 of its lowest paths, and a lower one may exist. Moves between sites, of the spectators too, are taken to be faster than the step.", "known_errors": ["Against 15 barriers of small molecules on Ru, Rh, Ir and NiAl, derived from measurements (three are those of functionals that match molecular beams, one of them RPBE), the mean absolute error was 0.41 eV (46% of the mean size) in rev-vdW-DF2, 0.50 (55%) in r²SCAN+rVV10, 0.35 (39%) in optB88-vdW and 0.16 (18%) in RPBE. On average rev-vdW-DF2 put the 7 from the gas 0.56 eV (77%) too low, the 5 splittings on the surface 0.29 eV (31%) too low and the 3 recombinations 0.28 eV (22%) too high. In rev-vdW-DF2, 29 differences between them of over 0.2 eV (0.87 on average) were 58% off, and 86% had the right sign. So rev-vdW-DF2 missed our pass mark (0.2 eV and 25%, with differences under 50% off and 85% right in sign). RPBE met it. Trends between faces are barely tested. No measured case had a halogen, a precursor or a large ligand, or was on Mo or a silicide.", "That check is of clean faces. Among spectators only two values were checked, water's binding among O on Ru and CO's barrier to burning among O on Rh (with 0.44 of a layer, against the measured 0.5), and the mean absolute error was 0.18 eV (20% of the mean size) in rev-vdW-DF2, 0.33 (37%) in r²SCAN+rVV10, 0.18 (21%) in optB88-vdW and 0.27 (30%) in RPBE. These are too few for a pass.", "A lower arrangement may exist. A fragment that is no step's reactant has seldom had such a start.", "Of 161 random states and tops on covered faces, a search twice as long from another seed found one lower by over 0.1 eV for 29 (18%), by 1.12 eV at most, and only a higher one for 25. It found one for 1 of the 2 that had none.", "In 14 random cases with no spin in the narrower cells, VASP's r²SCAN+rVV10 gave the saddles' heights over their two ends within 0.008 eV of this program's on average (1.0% of their mean size), and 0.04 eV at worst."], "outcome": "The top is a saddle that was converged on DFT's forces, with a negative curvature along its mode. DFT relaxations from its two sides gave the structures before and after it. Those could stop at 0.05 eV/Å, so either may be a shelf and no true minimum.", "top_above_the_reactants_eV": {"covered": {"rev-vdW-DF2": 0.68, "r²SCAN+rVV10": 0.62, "optB88-vdW": 0.82, "RPBE": 1.1, "range": "0.48 eV, 60% of their mean size (0.20 eV without RPBE)"}, "clean": {"rev-vdW-DF2": 0.6, "r²SCAN+rVV10": 0.57, "optB88-vdW": 0.71, "RPBE": 0.86}}, "top_above_the_free_molecule_eV": {"covered": {"rev-vdW-DF2": -0.08, "r²SCAN+rVV10": -0.31, "optB88-vdW": -0.05, "RPBE": 1.26, "range": "1.57 eV, 369% of their mean size (0.26 eV without RPBE)", "signs": "differ, but only by RPBE's"}, "clean": {"rev-vdW-DF2": -0.31, "r²SCAN+rVV10": -0.54, "optB88-vdW": -0.25, "RPBE": 0.84}}, "rise_of_the_top_from_the_clean_face_eV": {"rev-vdW-DF2": 0.23, "r²SCAN+rVV10": 0.23, "optB88-vdW": 0.21, "RPBE": 0.42, "range": "0.21 eV, 77% of their mean size (0.02 eV without RPBE)", "signs": "agree"}, "rates": {"about": "By transition-state theory, at kT/h over the highest in free energy of the top and the two sides, with no tunnelling, diffusion or count of equivalent paths. Where two fragments meet, a constant is per site, and is to be multiplied by both coverages. The adsorbate's atoms vibrate harmonically on a rigid slab, with imaginary modes and those under 50 cm⁻¹ raised to that, which understates the entropy of what is loosely bound. They leave out the layer's own vibrations and the entropy of its arrangements. The products apart have no energy here, so no rise to them is counted.", "°C": [200, 300, 400], "forward": {"rev-vdW-DF2_zero_point_change_to_the_top_eV": -0.17, "rev-vdW-DF2_prefactor_over_the_top_at_300_°C_per_s": "6.9e+11", "log10_rate_constant_per_s": {"rev-vdW-DF2": [6.3, 7.3, 8.0], "r²SCAN+rVV10": [7.0, 7.9, 8.5], "optB88-vdW": [4.9, 6.1, 7.0], "RPBE": [1.8, 3.6, 4.9], "range": [5.2, 4.3, 3.6], "range_without_RPBE": [2.1, 1.8, 1.5]}}, "from_the_gas": {"about": "Of an ideal gas that is trapped at every collision, and then either leaves or takes this step, on 15 sites a nm². It assumes a free way to where the path begins, which may be a ready hole in the layer, so the real chance may be orders of magnitude lower.", "collisions_per_site_and_s_at_10_Pa": [10000.0, 9500.0, 8700.0], "log10_chance_per_collision_if_the_way_in_is_free": {"rev-vdW-DF2": [-2.6, -2.8, -3.0], "r²SCAN+rVV10": [-0.4, -0.9, -1.3], "optB88-vdW": [-2.9, -3.2, -3.3], "RPBE": [-16.8, -14.6, -13.0], "range": [16.4, 13.7, 11.7], "range_without_RPBE": [2.5, 2.3, 2.0]}}}, "in_rev-vdW-DF2": {"apart": {"CH3CH(CH3)OH*": "O to 1 Ru", "H*": "H to 3 Ru"}, "along_the_path": {"before": {"eV_against_the_top_on_the_structures_mesh": -0.59, "parting_C7–H9_Å": 1.11, "bonded": "O to 1 Ru"}, "top": {"eV_against_the_top_on_the_structures_mesh": 0.0, "parting_C7–H9_Å": 1.53, "bonded": "C to 1 Ru; H to 1 Ru; O to 1 Ru"}, "after": {"eV_against_the_top_on_the_structures_mesh": -0.75, "parting_C7–H9_Å": 2.88, "bonded": "C to 2 Ru; H to 3 Ru; H to 1 Ru; O to 1 Ru"}}, "at_the_top": {"bonds_to_the_slab_Å": {"C7–Ru(s)": [2.3], "H9–Ru(s)": [1.69], "O11–Ru(s)": [2.31]}, "own_bonds_Å": {"C1–C5": 1.51, "C5–C7": 1.52, "C5–O11": 1.47}, "bader_charge_e": -0.2, "bader_charges_e": {"C1": 0.01, "C5": 0.45, "C7": -0.17, "O11": -1.05}, "work_function_eV": {"the_layer_alone": 3.85, "with_it": 3.51}, "wavenumbers_cm-1": "1001i 78 84 120 126 198 236 316 353 364 406 552 590 729 786 893 952 985 1057 1124 1125 1214 1276 1336 1360 1384 1406 1427 1741 2842 2872 2917 2968 2973 3014 3344", "to_the_nearest_spectators_Å": ["H8–H(l) 2.46", "H12–H(l) 2.70"], "structure_Å": "C1 0.00 0.00 3.24; H2 -0.49 0.34 2.31; H3 0.33 0.89 3.79; H4 -0.75 -0.53 3.85; C5 1.17 -0.92 2.94; H6 1.68 -1.17 3.89; C7 0.79 -2.22 2.25; H8 0.02 -2.74 2.85; H9 -0.32 -1.86 1.26; H10 1.65 -2.90 2.21; O11 2.14 -0.14 2.17; H12 2.97 -0.68 2.07; Ru(s) 0.66 -2.28 -0.05; Ru(s) 2.02 0.05 -0.13; H(l) -2.37 -3.29 2.83; H(l) 5.41 0.46 2.10"}}, "notes": ["Some of the clean face's values are from a cell of another width.", "In RPBE the reactant lies above the free molecule at this structure, so barriers and rates from that state mean little there."], "doubts": ["The barrier to getting through the layer from the gas has no estimate here, and may be what limits this step."], "run_times": ["a search for a fragment's layers with the learned potential PET-MAD (244 atoms): 5,777 s on 16 vCPUs (AMD EPYC).", "anneals by molecular dynamics, and relaxations with a learned potential, and not DFT (136 atoms): 109 s on one shared H100.", "relaxations with a learned potential, and not DFT (136 atoms): 1 s on one shared H100.", "rev-vdW-DF2 relaxation of a slab in our DFT code, 4 runs (136 atoms): 282 to 364 s each on 16 vCPUs (AMD EPYC).", "rev-vdW-DF2 single point on a slab in our DFT code, with a search for lower electronic states, 4 runs (136 to 148 atoms): 92 to 2,027 s each on 16 vCPUs (AMD EPYC, Intel Xeon).", "a search for a fragment's poses with the learned potential PET-MAD (112 atoms): 652 s on 16 vCPUs (Intel Xeon).", "a search for a step's saddles with the learned potential PET-MAD, 2 runs (112 to 148 atoms): 778 to 892 s each on 16 vCPUs (AMD EPYC).", "a search for a fragment's poses among spectators with the learned potential PET-MAD (148 atoms): 804 s on 16 vCPUs (Intel Xeon).", "rev-vdW-DF2 search for a saddle and its ends in our DFT code, with the learned potential PET-MAD choosing the steps (148 atoms): 2,241 s on 16 vCPUs (Intel Xeon).", "r²SCAN+rVV10 single point on a slab in our DFT code, with a search for lower electronic states, 2 runs (136 to 148 atoms): 489 to 548 s each on 16 vCPUs (AMD EPYC, Intel Xeon).", "optB88-vdW single point on a slab in our DFT code, with a search for lower electronic states, 2 runs (136 to 148 atoms): 145 to 395 s each on 16 vCPUs (AMD EPYC, Intel Xeon).", "RPBE single point on a slab in our DFT code, with a search for lower electronic states, 2 runs (136 to 148 atoms): 117 to 149 s each on 16 vCPUs (AMD EPYC, Intel Xeon).", "rev-vdW-DF2 force constants of an adsorbate by finite differences in our DFT code, 2 runs (148 atoms): 1,222 to 1,513 s each on 16 vCPUs (AMD EPYC)."]}